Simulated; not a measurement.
{"material": "amorphous Si₇₉Ti₁₆Mg₅ oxide", "nominal_atomic_percent": {"Mg": 1.69, "O": 66.1, "Si": 26.78, "Ti": 5.42}, "how_its_cells_were_made": "The learned potential PET-MAD-S 1.6 cooled 6 melts of about 101 atoms (starting temperature 4100 to 4500 K) at 90 to 99 K/ps, with its pressure corrected to DFT's, to 45% of their starting temperature, and then to 300 K in a few ps. VASP, in r²SCAN+rVV10 without spin, then relaxed each glass's atoms and volume at 0 K. Springs kept the hot anions from pairing. So fast a quench leaves more disorder than a real glass has, and the composition may really crystallise or unmix.", "cells": 6, "density": {"method": "The volume that VASP's r²SCAN+rVV10 gave after the learned potential's quench.", "known_error": "It was 4% from the measured density (root mean square) in 45 oxide glasses and dense films.", "g_per_cm3": 2.34}, "thermal_conductivity": {"method": "Calculated by the harmonic theory of Allen and Feldman, in r²SCAN+rVV10 without spin, by our plane-wave PAW DFT code. That relaxed each cell's atoms again at its volume, to 0.003 eV/Å, and found its force constants by perturbation theory, at 500 eV and Γ. They were interpolated to 4×4×4 wavevectors, with the long-ranged forces of the Born charges. A mode's diffusivity sums its couplings to the others by the heat flux, and we gave that sum's delta function a Gaussian's standard deviation of 1.4 to 1.5 meV, which is four spacings of the lower half of the modes. The modes have Bose–Einstein statistics, and the structure is frozen at every temperature. Anharmonicity, the long free paths of sound waves, any electrons' heat and a film's interfaces are left out.", "known_error": "It usually reads low, and it failed its check on films. For about 55 bulk oxide glasses at room temperature, it gave a median 0.8 of the measured value, and 0.65 to 1.1 for eight in ten. About a quarter of those were measured as diffusivities, which we multiplied by our own heat capacities. For 19 oxide and nitride films the median was 0.8 too, but that range was 0.5 to 1.6, and it predicted the changes between one laboratory's films no better than assuming none. In–Zn and In–Ga–Zn oxides read 0.45 to 0.75, and no oxide of Hf or Zr could be checked. Other temperatures are nearly unchecked, and the cold values can be much lower still, as Si₃N₄'s was at 100 K.", "numerical_tests": "In tests on three to fourteen oxide cells each, other k-points, a higher cutoff or HSE06 moved the value at 300 K by under 2%. Twice the atoms moved Al₂O₃'s by 2%, and SiO₂'s by −1 ± 8%. VASP's force constants, with our own sum, agreed within 3% in two cells.", "at_300_k_w_per_m_k": 0.867, "its_standard_error_over_the_cells": 0.02, "by_cell_at_300_k_w_per_m_k": {"1": 0.815, "2": 0.931, "3": 0.859, "4": 0.847, "5": 0.94, "6": 0.812}, "thermal_diffusivity_at_300_k_mm2_per_s": 0.511, "by_temperature_w_per_m_k": {"100 K": 0.453, "150 K": 0.616, "200 K": 0.727, "250 K": 0.807, "300 K": 0.867, "400 K": 0.95, "500 K": 1.0, "600 K": 1.04}}, "minimum_thermal_conductivity": {"method": "Cahill and Pohl's formula, for comparison, with the speeds of sound from Voigt's averages of VASP's r²SCAN+rVV10 elastic constants. For those a learned potential proposed how the ions follow a strain.", "known_error": "For about 75 oxides and nitrides, the value at 300 K was a median 1.0 times the measured one, and 0.7 to 1.6 for eight in ten. Such cells' Young's moduli average about a fifth under the measured ones, so the speeds are probably a tenth low.", "longitudinal_and_transverse_speeds_km_per_s": [5.55, 3.29], "at_300_k_w_per_m_k": 0.98, "at_high_temperature_w_per_m_k": 1.1}, "thermodynamics": {"method": "Our harmonic sums over the same r²SCAN+rVV10 modes of our DFT code, at constant volume.", "known_error": "They weren't checked against measurements. They leave out anharmonicity, expansion, the glass transition and the configurational entropy.", "heat_capacity_j_per_g_k": {"100 K": 0.269, "150 K": 0.417, "200 K": 0.539, "250 K": 0.641, "300 K": 0.726, "400 K": 0.854, "500 K": 0.941, "600 K": 1.0}, "vibrational_entropy_at_300_k_j_per_k_and_mole_of_atoms": 15.0, "zero_point_energy_mev_per_atom": 99.0}, "vibrations": {"method": "Our sums over the same harmonic r²SCAN+rVV10 modes and Allen–Feldman diffusivities of our DFT code, with the cells pooled. A participation ratio is 1 where all atoms share a mode's energy equally.", "known_error": "They weren't checked against measurements. In four cells of various glasses, VASP's wavenumbers agreed within about 5 cm⁻¹ (root mean square). So small a cell describes the lowest band poorly, and overstates a localised mode's participation ratio.", "columns": ["per cent of the modes", "their mean diffusivity in mm²/s", "per cent of the conductivity at 300 K", "their mean participation ratio at Γ", "per cent of the infrared intensity at Γ, by the Born charges of every cell"], "by_wavenumber_per_cm": {"0 to 100": [6.7, 0.954, 20.2, 0.5, 0.1], "100 to 200": [12.3, 0.757, 28.5, 0.49, 0.5], "200 to 300": [12.8, 0.568, 20.6, 0.46, 1.3], "300 to 400": [13.3, 0.4, 13.6, 0.46, 5.0], "400 to 500": [11.2, 0.301, 7.4, 0.43, 9.7], "500 to 600": [5.8, 0.274, 2.9, 0.39, 3.3], "600 to 700": [5.5, 0.254, 2.1, 0.3, 4.1], "700 to 800": [6.4, 0.241, 1.8, 0.28, 7.1], "800 to 900": [5.8, 0.138, 0.8, 0.18, 9.8], "900 to 1000": [4.4, 0.179, 0.6, 0.13, 21.1], "1000 to 1100": [7.7, 0.193, 0.8, 0.2, 26.0], "1100 to 1200": [6.3, 0.264, 0.7, 0.19, 9.5], "1200 to 1300": [1.7, 0.188, 0.1, 0.07, 2.4]}}, "dielectric_response": {"method": "Perturbation theory in r²SCAN+rVV10 by our DFT code, on a shifted 2×2×2 mesh, with the ions' part from the harmonic modes at Γ. One soft mode can dominate that part in a cell, so these are medians over every cell.", "known_error": "These weren't themselves checked against measurements. In 356 oxide cells both constants were a median 2% above those of a method in VASP, whose static constant erred by about 25% against measured oxides. That one was 1.6 to 1.8 times too high for five of nine films with much La or Zr, and only 0.4 to 0.6 of the four highest measured constants, those of Nb₂O₅, SrTa₂O₆, LaLuO₃ and a bismuth borate.", "electronic_dielectric_constant": 2.38, "static_dielectric_constant": 4.76, "mean_born_charges_e": {"Mg": 2.07, "O": -1.71, "Si": 3.35, "Ti": 3.73}}, "run_times": ["r²SCAN+rVV10 relaxation, perturbation theory with a field and Allen–Feldman sums in our DFT code, 6 runs (100 to 103 atoms): 453 to 565 s each on 16 vCPUs (AMD EPYC, Intel Xeon)."]}